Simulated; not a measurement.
{"formula": "FrSnBr3", "space_group": "Pm-3m", "property": "relaxed structure and formation energy", "method": {"name": "r²SCAN+rVV10", "program": "dft", "known_error": "On compounds with a large volume per atom in our tests, it missed measured formation enthalpies by 0.06 eV per atom and volumes by 1.7% on average."}, "notes": ["A learned potential took the relaxation's first steps, and DFT finished it. No distortion of lower symmetry was looked for, except any that an order of spins or orbitals brings, so the crystal may be unstable against one.", "The values with spin–orbit coupling rest on a further run, with no atom moved. All the others leave it out.", "The hull is built from a list of measured and predicted phases of these elements, in the same method. Most of those were relaxed by a learned potential and then loosely by DFT, which in a few left the potential's cell as it was.", "Nearly all the compounds of Fr from which the hull is built are copies of like elements' compounds, so a missing competing phase is likelier than usual.", "Francium has no stable isotope, so this crystal is radioactive.", "Its two gaps alone don't show whether spin–orbit coupling has inverted the bands.", "With spin–orbit coupling a gap in r²SCAN+rVV10 is usually too narrow, unless the bands are inverted, so it needn't be nearer the real one than the gap without."], "caution": "Some of these results are doubtful; see the notes after them.", "structure": {"cell": {"a": 5.784}, "sites": [["Fr", "1a", 0, 0, 0], ["Sn", "1b", 0.5, 0.5, 0.5], ["Br", "3c", 0, 0.5, 0.5]], "relaxed_in": "r²SCAN+rVV10", "before_relaxation": {"source": "a guess, made by putting other elements into another crystal's structure, with its cell estimated from like compounds, by learned potentials and a fit to DFT's volumes", "space_group": "Pm-3m", "cell": {"a": 5.89}, "sites": [["Fr", "1a", 0, 0, 0], ["Sn", "1b", 0.5, 0.5, 0.5], ["Br", "3c", 0, 0.5, 0.5]]}}, "values": {"formation_energy_eV_per_atom": -1.34, "energy_above_hull_meV_per_atom": 0, "band_gap_eV": 0.48, "gap_is_direct": true, "least_direct_gap_eV": 0.48, "density_g_per_cm3": 4.99, "volume_Å3_per_atom": 38.7, "magnetic_order": "none", "formation_energy_with_spin_orbit_eV_per_atom": -1.332, "band_gap_with_spin_orbit_eV": 0.13, "least_direct_gap_with_spin_orbit_eV": 0.13, "dimensions_of_bonding": 3, "is_polar": false, "nearest_neighbours_Å": {"Sn–Br": 2.89, "Fr–Br": 4.09}, "neighbours": {"Fr": "12 Br at 4.09 Å [FrBr₁₂ cuboctahedron]", "Sn": "6 Br at 2.89 Å [SnBr₆ octahedron]", "Br": "2 Sn at 2.89 Å (180° apart) and 4 Fr at 4.09 Å"}, "lowest_mixture_of_other_formulas": [{"formula": "Fr4Sn3Br10", "space_group": "I4/mmm", "share_of_atoms": 0.68, "formation_energy_eV_per_atom": -1.413, "structure_is_by_analogy": true}, {"formula": "FrSn2Br5", "space_group": "I4/mcm", "share_of_atoms": 0.32, "formation_energy_eV_per_atom": -1.161, "structure_is_by_analogy": true}], "energy_above_that_mixture_meV_per_atom": -7}, "notes_on_the_results": {"notes": ["With a gap as narrow as this crystal's, r²SCAN+rVV10 can put the wrong valley lowest, as it does in Ge.", "Through its 6 Br, Sn shares corners with 6 Sn (Sn–Br–Sn 180°). That count leaves out Fr.", "The formation energy is relative to bcc Fr (a calculated form, as the solid has never been made), grey Sn and solid Br₂.", "Another structure of this formula, one built by analogy with a form of CsSnBr₃, in space group Pnma, lies 2 meV per atom above the crystal, which counts as a tie, and has nearly the same volume.", "The relaxed crystal is itself among the listed phases, one built by analogy with a form of CsSnBr₃.", "No moments survive from a start with parallel spins.", "The band gap is direct, at R.", "In r²SCAN+rVV10, a gap as narrow as this crystal's is often half the real one, or less."]}, "run_times": {"relaxation_and_ground_state": ["The learned potential PET-MAD, first guess at the structure, which DFT may not use (5 atoms): 24 s on 4 vCPUs (AMD EPYC).", "r²SCAN+rVV10 single point, 2 runs (5 atoms, 54 k-points): 9 s and 16 s (spin-polarised) on 4 vCPUs (Intel Xeon).", "r²SCAN+rVV10 relaxation, 2 runs (5 atoms): 27 s (256 k-points, 4 steps) and 30 s (5×5×5 k-mesh, 5 steps) on 4 vCPUs (Intel Xeon).", "r²SCAN+rVV10 single point with band energies, 2 runs (5 atoms, 108 k-points): 7 s (bands at 14 k-points) and 20 s (bands at 51 k-points) on 4 vCPUs (Intel Xeon).", "r²SCAN+rVV10+SOC single point with band energies (5 atoms, 54 k-points, bands at 7 k-points): 53 s on 4 vCPUs (Intel Xeon).", "r²SCAN+rVV10+SOC single point with band energies (5 atoms, 54 k-points, with a search for the band edges over many further k-points): 42 s on 16 vCPUs (Intel Xeon).", "Together these used 24 vCPU-minutes."]}}